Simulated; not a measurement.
{"fragment": "AlH2", "formula": "AlH2", "face": "CoAl(110)", "about": "Part of a network of reactions for the thermal atomic layer deposition of CoAl on itself. The slab was cut from the crystal at rev-vdW-DF2's lattice (a = 2.839 Å), and is 6.2 Å thick, with its lowest 50% of atoms held and Al and Co outermost. It's the face that NiAl and RhAl have lowest in rev-vdW-DF2, and its surface energy is 5% above that of CoAl's own lowest, (210), at the middle of the film's range of chemical potentials. In rev-vdW-DF2's tests of this slab with Cl, CO and an adatom, a finer k-mesh than the energies' moved an energy of adsorption by up to 0.02 eV (0.8%), a wider cell (where the site was the same) by 0.006 eV (0.3%), and more held layers by 0.04 eV (1.9%), where the percentages are of those energies' mean size. The clean slab has no moment in rev-vdW-DF2, but r²SCAN+rVV10 has a magnetic state that is 41 meV an atom lower, which isn't used.", "method": "Plane-wave PAW DFT. rev-vdW-DF2 made the structures and vibrations, from starts that learned potentials proposed, and r²SCAN+rVV10, optB88-vdW and RPBE are single points on those structures. optB88-vdW is close kin to rev-vdW-DF2, so their agreement shows little, and RPBE has no dispersion, so it binds large fragments too weakly. A star marks what is adsorbed. Each fragment is alone in its cell on a clean face, where a film that grows is crowded and rough. Energies are electronic, with no zero-point energy unless they say so. The slab is Al32Co32, with its lowest 32 atoms held, in a cell of 0.91 nm² by 22.5 Å, with a dipole correction. Its k-mesh is 2×2 shifted for structures and 3×3 shifted for energies, which are extrapolated from a Gaussian smearing of 0.2 eV. Each energy had a search for lower electronic states. rev-vdW-DF2's also tested for a magnet, and the other methods have spin only where it found one. Free molecules and solids were relaxed in rev-vdW-DF2 too, in cells and meshes of their own, and each method has one cutoff for them and the slab. Atoms count as bonded within 1.22 times the sum of their covalent radii plus 0.1 Å, and hollows of different stacking aren't told apart. Wavenumbers are with the slab held still, so by the reduced mass the stretch of a bond to one of its atoms is too low, by up to about half where that atom is much the lighter.", "search": "The learned potential PET-MAD relaxed 32 starts, which were made by docking it at random sites. It then tried 16 changes to the lowest. Another learned potential relaxed 96 more starts. DFT relaxed 2 of the proposed structures.", "known_errors": ["Against 9 binding energies of H, O and small molecules on Ru, Rh and Ir, derived from measurements, the mean absolute error was 0.33 eV (29% of the mean size) in rev-vdW-DF2, 0.49 (43%) in r²SCAN+rVV10, 0.33 (29%) in optB88-vdW and 0.29 (25%) in RPBE. In rev-vdW-DF2, all of them were too strong. RPBE's error is mostly that of NH₃ and two alkanes, which it binds too weakly or not at all. In rev-vdW-DF2, 7 differences between them of over 0.2 eV (0.61 on average) were 25% off, and 100% had the right sign. So rev-vdW-DF2 missed our pass mark (0.2 eV and 25%, with differences under 50% off and 85% right in sign). Trends between faces are barely tested. No measured case had a halogen, a precursor or a large ligand, or was on Mo or a compound.", "In all 26 whole reactions that were checked against tabulated enthalpies (of metal halides, carbonyls and RuO₄), all four methods put the way from the gaseous precursor to the film too far uphill, by a mean 1.6 to 1.9 eV a molecule (47% to 57% of the mean size). Their spread doesn't show this error, and how it's shared among the steps is unknown.", "A random 75 early fragments were searched again, about three times as hard and from another seed. In rev-vdW-DF2 that found a state over 0.1 eV lower (3% of a mean formation energy) in 6 of them, by at most 0.8 eV. The larger ones among them had had about 50 to 65 starts on PET-MAD, where later ones have 112."], "first_starts_that_became_something_else_on_PET-MAD": {"Al* + 2 H*": 14, "AlH* + H*": 3}, "formation_energy_eV": {"reaction": "Al(solid) + H2(g) → AlH2*", "rev-vdW-DF2": -1.68, "r²SCAN+rVV10": -1.91, "optB88-vdW": -1.7, "RPBE": -1.37, "range": "0.54 eV, 32% of their mean size (0.23 eV without RPBE)", "signs": "agree"}, "in_rev-vdW-DF2": {"bonded": "Al to 2 Al and 2 Co; H to 1 Co", "bonds_to_the_slab_Å": {"Al1–Co(s)": [2.33, 2.39], "Al1–Al(s)": [2.79, 2.8], "H2–Co(s)": [1.53]}, "own_bonds_Å": {"Al1–H2": 1.97, "Al1–H3": 1.59}, "bader_charge_e": 0.64, "bader_charges_e": {"Al1": 1.72, "H2": -0.39, "H3": -0.69}, "work_function_eV": {"clean": 5.0, "with_it": 4.99}, "d_band_centre_of_the_bonded_atoms_when_clean_eV": -0.72, "largest_move_of_a_slab_atom_Å": 0.15, "wavenumbers_cm-1": "151 166 268 319 408 473 655 1755 1881", "poses_and_their_eV_above_it_on_the_structures_mesh": [["Al to 2 Al and 2 Co; H to 1 Co", 0.0], ["Al to 2 Al and 1 Co; H to 1 Co", 0.84]], "structure_Å": "Al1 0.00 0.00 1.78; H2 -1.11 -1.58 1.42; H3 0.00 -0.01 3.37; Al(s) -1.74 1.13 -0.09; Al(s) 1.65 -1.27 -0.09; Co(s) 0.75 1.06 -0.15; Co(s) -0.88 -1.25 -0.06"}, "run_times": ["a search for a fragment's poses with the learned potential PET-MAD (67 atoms): 166 s on 16 vCPUs (AMD EPYC).", "relaxations with a learned potential, and not DFT (67 atoms): 11 s on one shared H100.", "rev-vdW-DF2 relaxation of a slab, 3 runs (64 to 67 atoms): 17 to 33 s each on 16 vCPUs (AMD EPYC, Intel Xeon).", "rev-vdW-DF2 single point on a slab, with a search for lower electronic states, 3 runs (64 to 67 atoms): 11 to 487 s each on 16 vCPUs (AMD EPYC).", "r²SCAN+rVV10 single point on a slab, with a search for lower electronic states, 2 runs (64 to 67 atoms): 62 to 170 s each on 16 vCPUs (AMD EPYC).", "optB88-vdW single point on a slab, with a search for lower electronic states, 2 runs (64 to 67 atoms): 23 to 36 s each on 16 vCPUs (AMD EPYC).", "RPBE single point on a slab, with a search for lower electronic states, 2 runs (64 to 67 atoms): 15 to 33 s each on 16 vCPUs (AMD EPYC).", "rev-vdW-DF2 force constants of an adsorbate by finite differences in the DFT code (67 atoms): 171 s on 16 vCPUs (AMD EPYC)."]}